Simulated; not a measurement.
{"formula": "MgZn7O8", "space_group": "Cm", "property": "point defect", "of": {"defect": "Al on Zn's site", "site": ["Zn", "2a", 0.5832, 0, 0.6656]}, "method": {"name": "r²SCAN supercell at one k-point, searched from several starting structures in PBEsol, relaxed in VASP, given its energies by single points in our DFT code, corrected for its size, and set against HSE06's band edges", "program": "VASP 6.6.1 for the supercells' structures, with our DFT code for their energies, our DFT code for the band edges and the permittivity, and pydefect 0.10.1 for the correction", "known_error": "Twenty donors' levels were 0.15 eV from measured ones on average, but the seven deeper than 0.1 eV were 0.4 off and the worst 1.4; formation energies were 0.5 eV off for Schottky and Frenkel pairs, nearly all in halides, and a like calculation of neutral oxygen vacancies was 0.8 eV off. All those tests but the oxygen vacancies' had VASP's energies for the supercells, and not our DFT code's. The cells weren't relaxed again in our DFT code, which would usually change the energies only slightly."}, "notes": ["Charges from +1 to −1 were calculated, in a supercell of 64 atoms whose images lie 10.0 Å apart. There, at one mean-value k-point, away from Γ, VASP relaxed ten defect structures with PBEsol, and then, with r²SCAN, the best at each charge that the defect held. A relaxation stops, often at its first step in the second functional, once it is predicted to gain under 4 meV more in the first or 8 meV in the second, and that gain is counted. One that runs out of steps may have up to 50 meV left. The size correction (after Kumagai and Oba) uses a static permittivity of 8.2 to 9.1 by axis. Of three sites it is on the one that is lowest at a charge of +1, by 0.01 and 0.02 eV in PBEsol. Its other charges were started only there, and on another site its levels may differ. Of the five sites that Zn has, only three were calculated.", "The remaining notes are on the crystal's structure and ground state.", "The gap of an oxide of Zn, Cd, In or tetravalent Sn in r²SCAN is often half the real one."], "caution": "Some of these results are doubtful; see the notes after them.", "structure": {"cell": {"a": 10.398, "b": 6.478, "c": 7.649, "beta": 132.82}, "sites": [["Mg", "2a", 0, 0, 0], ["Zn", "2a", 0.0854, 0, 0.6678], ["Zn", "2a", 0.5023, 0, 0.0019], ["Zn", "2a", 0.5832, 0, 0.6656], ["Zn", "4b", 0.2499, 0.2514, 0.4994], ["Zn", "4b", 0.3349, 0.2482, 0.167], ["O", "2a", 0.1894, 0, 0.9999], ["O", "2a", 0.2754, 0, 0.6672], ["O", "2a", 0.6926, 0, 0.0006], ["O", "2a", 0.775, 0, 0.6682], ["O", "4b", 0.0245, 0.2493, 0.166], ["O", "4b", 0.441, 0.2505, 0.5001]], "relaxed_in": "r²SCAN", "starting_structure": "an ordered model of a disordered alloy, made by putting other elements into a structure from the Materials Project or the Crystallography Open Database and relaxing it with the learned potential PET-OMat"}, "values": {"host_band_gap_eV": 2.82, "stable_charges": [1, 0], "further_charges_may_be_stable": true, "transition_levels": [{"charges": "+1/0", "above_valence_band_eV": 2.77, "below_conduction_band_eV": 0.04, "kind": "shallow donor"}], "formation_energy_with_fermi_level_at_valence_band_top_eV": {"+1": -2.37, "0": 0.4}, "formation_energy_with_fermi_level_in_mid_gap_eV": -0.96, "growth_for_these_energies": {"favours_the_defect": "most", "chemical_potentials_from_elements_at_0_K_eV": {"Al": -3.59, "Zn": 0.0}, "in_equilibrium_with": ["the phases into which the crystal would decompose, in its place", "elemental Zn", "solid MgO from the Materials Project", "solid ZnAl₂O₄ from the Materials Project"]}}, "ground_state": {"method": "r²SCAN", "program": "our DFT code", "energy_above_hull_meV_per_atom": 12, "magnetic_order": "none"}, "notes_on_the_results": {"notes": ["Aligned by the mean electrostatic potential, HSE06's valence-band top lies 0.92 eV below r²SCAN's, and its conduction-band bottom 0.36 eV above r²SCAN's, whose gap is 1.54 eV with the supercell's settings. Unless it is said below, a deep level stays put while those edges move, so its depth changes by that edge's shift.", "The formation energies and levels are from single points in our DFT code with r²SCAN, at the same k-point, on the structures that VASP relaxed: the perfect cell's and the defect's at a charge of +1. The elements' energies are our DFT code's too, as the chemical potentials are. The structures, the spins, the orbitals that decide which states count and the band masses are VASP's. So are r²SCAN's own gap and band edges above.", "The level (+1/0) is shallow: no deeper state of its electron was found by a search that began in PBEsol, and a hydrogen-like model with a calculated band mass of 0.23 free-electron masses binds it by roughly 0.044 eV.", "At a charge of +1, it has 4 O at 1.79 Å, where Zn had 4 O at 1.97 Å.", "These energies put the crystal 12 meV per atom above its competing phases of other formulas, which is within the functional's error, so it is taken as level with them, which narrows the chemical potentials' range or fixes them.", "At a charge of −1 each of the search's usual starting structures that settled in PBEsol left the extra electrons in its conduction band, which lies too low, or just below it, in an orbital that reaches far from the defect. In the perfect supercell, the best of nine other k-points puts the lowest empty level 1.08 eV higher than the usual one does. So four distorted starting structures were relaxed again at that k-point, whose total energies can't be set against the usual one's. None gave a settled structure with those electrons localised below the usual k-point's conduction band. A DX centre isn't ruled out.", "O₂ is taken as no richer than at 1000 K and 1 bar, and all else is at 0 K. With the Fermi level less than 2.37 eV above the valence-band top its energy is below zero, so it would form until it had pushed the Fermi level back.", "Only the nearest neighbours are listed, so longer bonds may be left out. HSE06 often makes so wide a gap too narrow, by a few tenths of an eV or, in the widest, by over 2 eV, so levels may lie further from one edge or both than is given, and one just inside the true gap may be missed. The edges' error also passes into the formation energies of charged states, and of those with a shallow or localised carrier."]}, "run_times": {"this_property": ["Our DFT code, r²SCAN single point, 3 runs: from 9 s (16 atoms, 45 k-points) to 18 s (64 atoms, 1 k-point) on 4 vCPUs, summing to 43 s.", "Our DFT code, HSE06 single point (16 atoms, 45 k-points): 49 s on 16 vCPUs (Intel Xeon 6975P-C).", "Our DFT code, r²SCAN single point with band energies (16 atoms, 100 k-points, bands at 4 k-points): 26 s on 4 vCPUs (Intel Xeon 6975P-C).", "Our DFT code, r²SCAN DFPT Γ-point phonons, permittivity and Born charges with their ground state (16 atoms, 96 k-points, 336-point k-mesh for the density and further k-points of its own for the field's response): 19 min on 4 vCPUs (Intel Xeon Platinum 8488C).", "pydefect, finite-size charge corrections, 9 runs: 2 to 3 s each on 4 vCPUs, summing to 19 s.", "Its runs, timed or not, include those on the perfect crystal, and any on an element, but not those behind its hull of competing phases."]}}